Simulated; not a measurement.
{"what": "Modifying a surface, as before an etch: added HF, on bare α-Al₂O₃(0001)", "coverage": "21 HF molecules in the cell, which is 15.3 per nm², or 3 for each (1×1) cell of the unreconstructed face", "series": "The coverage changes, through 1, 4, 7, 10, 14 and 21 in the cell.", "method": "Plane-wave PAW DFT in our DFT code, with a smooth cutoff centred on 570 eV, a Γ-centred 2×2 mesh, a dipole correction, and Gaussian smearing of 0.02 eV, extrapolated to zero. Slabs and gases were relaxed in r²SCAN+rVV10. RPBE, rev-vdW-DF2 and HSE06 are single points on the r²SCAN+rVV10 structures and lattice, and of those only rev-vdW-DF2 has dispersion. The cell keeps the untreated lattice, so a modified layer can be strained. Energies have no zero-point, thermal or spin–orbit terms, and none is a barrier. Each slab's energy had a search for lower electronic states, spin-polarised ones included (a lighter one in HSE06). Each gas is the lowest of a few shapes, in each functional's own lowest spin, which needn't be the measured ground state.", "starting_surface": "Al₅₆O₈₄, over 137.0 Å². The slab was cut from the bulk crystal, with 4 Al–O₃–Al layers, of which the lowest is held. Its back is bare and relaxed.", "search": "Basin hopping with short anneals, on the learned potentials PET-MAD-XS and PET-MAD-S (1.6), which have no spin, tried 35,997 structures, with the added atoms on the surface, in its bonds and beneath it. From the lowest, 200 more were tried on another learned potential. The lowest structures at a lower coverage (repeated at other sites), at a neighbouring coverage (after a further search) and with other added elements were also tried here, first on a learned potential. The structure shown was missed by this coverage's own search, and found by a further search from a neighbouring coverage's lowest. The surface's own atoms could move, but none was added or lost. A structure didn't count if a molecule had come off (but for a hydride that hydrogen bonds hold), if two like added atoms had bonded, if one lay among the held atoms, or if it stood over 6 Å above the starting top. DFT calculated 23 of them and relaxed 14, with PET-MAD-S choosing the optimiser's steps. The lowest in this cell needn't be the real surface's form, nor one that it can reach.", "known_errors": "This surface's values haven't been checked against measurements. On elemental metals, r²SCAN+rVV10 overbound 14 measured adatoms by a mean 12% of their bonds (0.41 eV), and RPBE erred by 5%. Against nine measured enthalpies of reactions among main-group gases, the bare electronic energies were off by a mean 2% (0.16 eV) in r²SCAN+rVV10, 8% in RPBE, 5% in rev-vdW-DF2 and 2% in HSE06. Against four of tungsten's fluorides, which also lack spin–orbit coupling, r²SCAN+rVV10 overbound by a mean 7% (0.9 eV). Removal energies haven't been checked against measurements, and aren't etch rates. They can jump by several eV between coverages, with how well the hole heals. Of about 1,600 whose remaining atoms another calculation also reached, a fifth were over 10% lower with the rest in its lowest known form. RPBE's removal energies can be far below the others'. In one test each on Si, TiN and HfO₂, relaxing the slabs in RPBE at its own volume raised them by 1, 5 and 19% (up to 0.65 eV), which closed under a fifth of that difference. A second search, twice as hard and from another seed, ended over 0.05 eV a cell above or below the first in 3 of 78 plain overlayers, and in 33 of 76 rebuilt layers. Those 33 differed by a median 3% of the mean reaction energy (0.04 eV), and four by over 10%. On the same structures and one k-point, VASP differed from our DFT code by a mean 0.7% in both 173 reaction energies (0.01 eV) and 100 removal energies (0.03 eV). Lower structures can still have been missed. A rebuilt layer's shift of levels depends on the structure that its search ended in, which all the methods share. In 76 such layers a second search moved it by a mean 22% (0.24 eV) in r²SCAN+rVV10, and by up to 2 eV, with a change of sign. It moved 78 plain overlayers' shifts by a mean 4%, and seven of those by 0.05 to 0.5 eV.", "lowest_structure_in_r²SCAN+rVV10": "Back bonds broken in the cell: 24. Added atoms that lie beneath a neighbour, other than H on N, O or a halogen: 2. Atoms other than H, N, O, S and halogens that lie over 1.2 Å from the starting places that they best match: 4 Al (up to 4.3 Å; 2 lifted by over 1.5 Å, and at most 3.2). Still whole: 0 of the 21 HF. New bonds among the surface's own atoms: 7 Al–O. Formed, and still on the surface: 8 H₂O (4 bonded to an atom of the surface).", "reaction_energies_eV (negative is downhill)": [{"reaction": "HF(g) → HF(surface, split or whole)", "mean_from_the_starting_surface": {"r²SCAN+rVV10": -1.72, "RPBE": -1.23, "rev-vdW-DF2": -1.54, "HSE06": -1.47}, "methods_on_its_sign": "they agree", "mean_from_14_to_21_in_the_cell": {"r²SCAN+rVV10": -1.02, "RPBE": -0.69, "rev-vdW-DF2": -0.91, "HSE06": -0.84}}], "taking_off_an_atom": {"about": "The energy to take one atom of the surface into the gas, alone or with ligands from within 5 Å. PET-MAD-S ranked up to 12 unlike atoms that have enough within that reach, mostly with only their own and the nearest others, and DFT relaxed what the easiest of those left behind. That had no further search, so each value is an upper bound on its reaction's energy in this cell. A lone atom was taken from a modified site. Bonds and moves are net changes, since a like atom can drop into the hole. Only these products were tried.", "from_this_surface": [{"leaves_as": "AlF₃(g)", "its_unpaired_electrons_in_r²SCAN+rVV10": 0, "energy_eV": {"r²SCAN+rVV10": 2.67, "RPBE": 1.43, "rev-vdW-DF2": 2.23, "HSE06": 2.06}, "methods_on_the_sign": "they agree", "bonds_cut": {"Al–O": 1, "Al–F": 2}, "net_bonds_gained_by_the_rest": {"Al–O": 1}, "its_ligands": "It had 3 of its 3 ligands already.", "atoms_tried": 7, "largest_move_of_the_rest_Å": 2.31}, {"leaves_as": "H₂O(g)", "its_unpaired_electrons_in_r²SCAN+rVV10": 0, "energy_eV": {"r²SCAN+rVV10": 0.85, "RPBE": 0.38, "rev-vdW-DF2": 0.78, "HSE06": 0.64}, "methods_on_the_sign": "they agree", "its_ligands": "It had 2 of its 2 ligands already.", "atoms_tried": 8, "largest_move_of_the_rest_Å": 0.67}]}, "the_modified_layer": {"about": "All in r²SCAN+rVV10, as means over each group. For the surface's own atoms, two numbers are the values before and after the modification. Bonds are judged by distance. A back bond joins two of the starting surface's atoms, other than H and terminal groups, and counts as broken once it's 25% longer or another atom has gone into it. ICOHP (more negative for a stronger covalent bond, and not a bond energy) and the bond order ICOBI come from our DFT code's own, still provisional projection, and compare only between bonds of the same elements. Bader's charges are left out where their basins are in doubt. Löwdin's depend on the projection, and show only trends.", "added_atoms": [{"atoms": "12 F, bonded to 2 Al", "height_over_those_Å": 0.97, "Bader_charge_e": -0.9, "Löwdin_charge_e": -0.47, "F–Al": {"length_Å": 1.825, "range_Å": [1.76, 1.9], "ICOHP_eV": -5.08, "ICOBI": 0.36}}, {"atoms": "7 F, bonded to 1 Al", "height_over_those_Å": 0.82, "Bader_charge_e": -0.87, "Löwdin_charge_e": -0.54, "F–Al": {"length_Å": 1.706, "range_Å": [1.67, 1.76], "ICOHP_eV": -6.96, "ICOBI": 0.53}}, {"atoms": "2 F, bonded to 2 Al, with at least one of those over 0.6 Å above it", "height_over_those_Å": -0.02, "Bader_charge_e": -0.9, "Löwdin_charge_e": -0.48, "F–Al": {"length_Å": 1.874, "range_Å": [1.76, 1.94], "ICOHP_eV": -4.79, "ICOBI": 0.35}}, {"atoms": "21 H, bonded to 1 O", "height_over_those_Å": 0.21, "Bader_charge_e": 0.65, "Löwdin_charge_e": 0.42, "H–O": {"length_Å": 0.982, "range_Å": [0.96, 1.02], "ICOHP_eV": -9.17, "ICOBI": 0.73}}], "lowest_and_highest_added_atom_over_the_starting_top_Å": [-0.28, 4.61], "mean_distance_to_the_nearest_like_added_atom_Å": {"F": 2.56, "H": 1.8}, "the_surface's_atoms": [{"atoms": "7 Al, bonded to 1 F of the added atoms", "rise_Å": -0.04, "Bader_charge_e": [2.6, 2.6], "change_of_Löwdin_charge_e": 0.04, "back_bonds_an_atom": {"before": 6.0, "kept": 5.0, "broken": 1.0}, "kept_back_bonds": {"to": "O", "length_Å": [1.9, 1.904], "ICOHP_eV": [-4.72, -4.75], "ICOBI": [0.388, 0.399]}}, {"atoms": "5 Al, bonded to 2 F of the added atoms", "rise_Å": 0.28, "Bader_charge_e": [2.58, 2.61], "change_of_Löwdin_charge_e": 0.0, "back_bonds_an_atom": {"before": 4.8, "kept": 3.6, "broken": 1.2, "new": {"O": 0.4}}, "kept_back_bonds": {"to": "O", "length_Å": [1.84, 1.89], "ICOHP_eV": [-5.34, -4.9], "ICOBI": [0.483, 0.415]}}, {"atoms": "1 lifted Al, bonded to 2 F of the added atoms", "rise_Å": 1.6, "Bader_charge_e": [2.55, 2.61], "change_of_Löwdin_charge_e": 0.04, "back_bonds_an_atom": {"before": 3.0, "kept": 1.0, "broken": 2.0, "new": {"O": 1.0}}, "kept_back_bonds": {"to": "O", "length_Å": [1.687, 1.778], "ICOHP_eV": [-6.94, -5.99], "ICOBI": [0.701, 0.542]}}, {"atoms": "4 Al, bonded to 3 F of the added atoms", "rise_Å": 0.75, "Bader_charge_e": [2.56, 2.62], "change_of_Löwdin_charge_e": -0.02, "back_bonds_an_atom": {"before": 3.8, "kept": 2.0, "broken": 1.8, "new": {"O": 1.0}}, "kept_back_bonds": {"to": "O", "length_Å": [1.776, 1.906], "ICOHP_eV": [-6.1, -4.79], "ICOBI": [0.59, 0.411]}}, {"atoms": "1 lifted Al, bonded to 4 F of the added atoms", "rise_Å": 3.15, "Bader_charge_e": [2.55, 2.63], "change_of_Löwdin_charge_e": 0.07, "back_bonds_an_atom": {"before": 3.0, "kept": 1.0, "broken": 2.0}, "kept_back_bonds": {"to": "O", "length_Å": [1.687, 1.943], "ICOHP_eV": [-6.93, -4.25], "ICOBI": [0.701, 0.373]}}, {"atoms": "5 O, bonded to 1 H of the added atoms", "rise_Å": 0.01, "Bader_charge_e": [-1.71, -1.53], "change_of_Löwdin_charge_e": 0.14, "back_bonds_an_atom": {"before": 3.0, "kept": 2.8, "broken": 0.2}, "kept_back_bonds": {"to": "Al", "length_Å": [1.799, 1.94], "ICOHP_eV": [-5.75, -4.34], "ICOBI": [0.504, 0.36]}}, {"atoms": "8 lifted O, bonded to 2 H of the added atoms", "rise_Å": 2.93, "Bader_charge_e": [-1.71, -1.29], "change_of_Löwdin_charge_e": 0.18, "back_bonds_an_atom": {"before": 3.0, "kept": 0.2, "broken": 2.8, "new": {"Al": 0.2}}, "kept_back_bonds": {"to": "Al", "length_Å": [1.687, 1.86], "ICOHP_eV": [-6.94, -5.12], "ICOBI": [0.701, 0.458]}}], "broken_back_bonds_in_the_cell": 24, "held_by_hydrogen_bonds_alone": {"H₂O": 4}}, "levels_eV": {"about": "The edges are the highest filled and lowest empty levels on the mesh, from the vacuum over the top face. The whole slab's are often states of its untreated back, so the upper half's take only levels with a third or more of their weight above about the starting slab's middle, and can jump by 1 eV or more as a level crosses that share. They are a thin slab's, which may be surface states, and aren't the bulk's ionisation energy or electron affinity.", "edges": {"r²SCAN+rVV10": {"before": {"whole_slab": [-6.65, -1.29], "upper_half": [-6.65, -1.29]}, "after": {"whole_slab": [-7.64, -2.39], "upper_half": [-7.64, -1.17]}}, "HSE06": {"before": {"whole_slab": [-7.37, -1.19], "upper_half": [-7.37, -1.19]}, "after": {"whole_slab": [-8.54, -2.43], "upper_half": [-8.54, -1.11]}}}, "rise_of_the_vacuum_level_over_the_held_atoms'_potential": {"r²SCAN+rVV10": 1.19, "RPBE": 1.19, "rev-vdW-DF2": 1.09, "HSE06": 1.32}}, "other_structures": {"others_that_r²SCAN+rVV10_relaxed_to_within_0.01_to_0.2_eV_a_cell": 3, "some_with_other_sites_or_bonds (which needn't be the next lowest)": [{"r²SCAN+rVV10_energy_above_this_one_eV_a_cell": 0.09, "added_atoms": "21 H bonded to 1 O; 14 F bonded to 2 Al; 7 F bonded to 2 Al, with at least one of those over 0.6 Å above it. Broken bonds of the surface's own: 49. New ones: 14."}, {"r²SCAN+rVV10_energy_above_this_one_eV_a_cell": 0.27, "added_atoms": "21 H bonded to 1 O; 14 F bonded to 1 Al; 7 F bonded to 2 Al. Broken bonds of the surface's own: 21. New ones: 7."}, {"r²SCAN+rVV10_energy_above_this_one_eV_a_cell": 6.5, "added_atoms": "16 F bonded to 1 Al; 16 H bonded to 1 O; 5 F bonded to 1 Al and 1 H; 5 H bonded to 1 F. Broken bonds of the surface's own: 0."}]}, "structure": {"about": "Relaxed in r²SCAN+rVV10, in Cartesian Å, and without its 63 deepest atoms.", "cell": [[12.576, 0.0, 0.0], [-6.288, 10.891, 0.0], [0.0, 0.0, 26.0]], "added": ["H 4.06 7.48 13.37", "H -0.69 5.43 12.93", "F 1.80 6.85 12.90", "H -0.25 4.06 12.36", "H 6.36 8.97 12.29", "H 5.02 7.16 12.19", "F 2.36 4.02 12.17", "H 3.33 2.58 11.81", "H 1.15 8.07 11.72", "H 4.03 8.71 11.57", "H 7.58 8.54 11.41", "H -5.26 10.67 11.32", "H 4.36 1.53 11.30", "H 2.11 1.08 11.19", "H 8.25 2.29 11.14", "F 11.00 0.76 11.04", "F -0.27 3.14 11.02", "F -4.00 7.36 10.95", "F 6.44 2.16 10.93", "H 9.75 1.86 10.87", "F 2.93 6.05 10.74", "F -2.56 5.15 10.73", "F -1.43 7.63 10.73", "F 0.42 5.96 10.68", "F 4.82 4.20 10.68", "F 7.58 4.49 10.66", "F 5.43 6.60 10.65", "H 1.92 8.84 10.62", "H 4.00 9.93 10.59", "H 6.52 7.67 9.52", "H 4.11 8.02 9.48", "H 2.00 6.41 9.40", "H 5.24 1.68 8.67", "H -3.91 8.50 8.66", "F 0.64 4.34 8.55", "F 9.57 1.15 8.54", "F 7.00 0.44 8.54", "F 5.25 9.72 8.53", "F -2.27 10.85 8.53", "F 2.54 1.95 8.53", "F -4.74 10.52 8.49", "F 2.26 9.33 8.48"], "others": ["O 0.06 4.82 12.90", "O 4.76 7.85 12.83", "Al 1.60 5.48 11.91", "O 3.46 1.64 11.63", "O 6.91 9.24 11.55", "O 1.15 0.76 11.06", "O 9.14 2.62 10.89", "O 1.04 8.44 10.82", "O 3.64 9.04 10.72", "Al -0.25 1.60 10.35", "Al -2.78 6.74 9.93", "Al 6.29 3.54 9.91", "Al 4.42 5.63 9.58", "Al 9.06 4.05 9.57", "Al -0.04 7.45 9.55", "O 4.14 7.39 8.69", "O 8.78 5.76 8.66", "O -1.33 6.32 8.65", "O -0.43 1.45 8.65", "O 7.66 3.10 8.63", "O 1.52 6.77 8.63", "O 5.98 4.99 8.62", "O 10.50 3.57 8.62", "O -2.98 8.19 8.62", "O 5.14 2.65 8.61", "O 6.79 7.72 8.59", "O 3.22 4.72 8.56", "O -0.28 8.90 8.55", "Al 7.20 6.14 7.83", "Al -0.95 4.71 7.82", "Al 3.57 3.18 7.75", "Al -1.78 9.32 7.73", "Al 8.09 1.59 7.71", "Al -0.01 0.03 7.70", "Al 2.69 7.83 7.64", "Al 10.81 2.12 7.49", "Al 0.84 9.84 7.40", "Al 1.82 5.18 7.38", "Al 5.45 8.28 7.37", "Al 2.69 0.53 7.33", "Al -2.70 6.72 7.27", "Al 6.30 3.64 7.26", "O -0.61 3.25 6.50", "O 0.22 5.65 6.49", "O 5.79 6.68 6.49", "O 11.19 0.49 6.48", "O -3.19 9.81 6.47", "O 3.84 8.74 6.47", "O 2.20 3.59 6.47", "O 8.28 7.18 6.47", "O 3.88 1.67 6.47", "O 9.19 2.51 6.47", "O 8.34 0.11 6.47", "O 7.48 4.78 6.46", "O -0.71 10.31 6.46", "O 2.97 6.36 6.46", "O 6.57 9.45 6.46", "O 6.69 2.03 6.45", "O 1.12 0.97 6.45", "O -2.27 5.15 6.44", "O 1.31 8.27 6.43", "O 4.70 4.05 6.43", "O -1.55 7.90 6.42", "Al 3.60 10.39 5.64", "Al 0.88 2.60 5.63", "Al 4.49 5.71 5.61", "Al 0.00 7.26 5.61", "Al 9.01 4.13 5.61", "Al -4.50 8.81 5.61", "Al 5.38 1.03 5.59", "Al -0.88 4.67 5.19", "Al 7.19 6.22 5.17", "Al 8.09 1.54 5.15", "Al 3.59 3.11 5.15", "Al -1.80 9.33 5.15", "Al 12.57 0.01 5.14", "Al 2.69 7.79 5.11"]}, "run_times": ["r²SCAN+rVV10 relaxation of the starting surface in our DFT code, with other functionals' single points (140 atoms): 652 s on 16 vCPUs (AMD EPYC).", "r²SCAN+rVV10 relaxations of a gas in our DFT code, with other functionals' single points, 3 runs (2 to 4 atoms): 85 to 1,851 s each on 8 vCPUs (AMD EPYC).", "relaxations with the treatment undone, on the learned potential PET-MAD-S (1.6): 41 s on 16 vCPUs (AMD EPYC 9755).", "HSE06 single points in our DFT code, from r²SCAN+rVV10's states (140 atoms): 32 s on one H200.", "basin hopping on the learned potentials PET-MAD-XS and PET-MAD-S (1.6), 4 runs (182 atoms): 6,335 to 12,039 s each on 16 vCPUs (AMD EPYC, Intel Xeon).", "random changes to structures, with no calculation: 12 s on 4 vCPUs (Intel Xeon).", "relaxations with a learned potential, and not DFT, 6 runs (182 atoms): 2 to 47 s each on one shared H100.", "r²SCAN+rVV10 relaxations of a coverage's candidates in our DFT code, with other functionals' single points, 2 runs (182 atoms): 1,594 to 2,040 s each on 16 vCPUs (AMD EPYC, AMD EPYC 9755).", "basin hopping on the learned potentials PET-MAD-XS and PET-MAD-S (1.6) (182 atoms): 10,545 s on 32 vCPUs (AMD EPYC).", "r²SCAN+rVV10 relaxations of the surfaces that products leave behind, in our DFT code, with other functionals' single points (179 atoms): 3,256 s on 16 vCPUs (AMD EPYC 9755).", "HSE06 single points in our DFT code, from r²SCAN+rVV10's states (182 atoms): 103 s on one H100."]}